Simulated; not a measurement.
{"formula": "HoN", "space_group": "Fm-3m", "property": "relaxed structure and ground state", "method": {"name": "SCAN", "program": "VASP 6.6.1", "in_general": "The crystal is relaxed with density functional theory in VASP, a plane-wave PAW code, using SCAN, a meta-GGA functional, with spin. DFT starts from a learned potential's guess (PET-MAD or PET-OMat) where that lies near the starting structure, and from the starting structure too where the guess goes far. A few collinear magnetic orders are tried wherever a moment survives, and the relaxation keeps the starting symmetry unless such an order lowers it. All this is at 0 K, for perfectly ordered crystals, without zero-point energy, spin–orbit coupling, a Hubbard U or long-range dispersion forces. VASP gives the energies, forces and stresses, and our own optimiser moves the atoms and the cell, with the stress corrected for the finite cutoff.", "caveats": ["Holding 4f in the core can leave false steps in formation energy against La and Lu, which keep it in the valence. We haven't measured them in SCAN. A frozen 4f shell overstates the lanthanides' contraction. In our r²SCAN tests against measured cells, insulators' volumes were typically 2% too large with Pr or Nd and 1 to 2% too small with Dy to Tm, against 0.5% too large with Y, La or Lu.", "Our PAW files hold the 4f electrons of Ho in the core, as those of a trivalent ion, so its 4f moments and levels are left out unless a method treats that shell by name."]}, "notes": ["Ho is calculated as trivalent, with its 4f electrons held in the core, so their moment and levels are left out.", "Holding 4f in the core can leave false steps in formation energy against La and Lu, which keep it in the valence. We haven't measured them in SCAN. A frozen 4f shell overstates the lanthanides' contraction. In our r²SCAN tests against measured cells, insulators' volumes were typically 2% too large with Pr or Nd and 1 to 2% too small with Dy to Tm, against 0.5% too large with Y, La or Lu."], "values": {"volume_Å3_per_atom": 14.15, "density_g_per_cm3": 10.5, "formation_energy_eV_per_atom": -2.006, "band_gap_eV": 0.35, "least_direct_gap_eV": 0.74, "magnetic_order_without_4f_moments": "none"}, "structure": {"cell": {"a": 4.837}, "sites": [["Ho", "4a", 0, 0, 0], ["N", "4b", 0.5, 0.5, 0.5]], "relaxed_in": "SCAN", "starting_structure": "a measured one from the Crystallography Open Database", "before_relaxation": {"space_group": "Fm-3m", "cell": {"a": 4.87}, "sites": [["Ho", "4a", 0, 0, 0], ["N", "4b", 0.5, 0.5, 0.5]]}}, "measured": ["Measured at an unlisted temperature: a = 4.870 Å (Child et al., Physical Review 131, 922, 1963; COD 1537714). The relaxed volume is 2.0% smaller."], "notes_on_the_results": {"notes": ["Relaxed HoN: space group Fm-3m, 2 atoms in the primitive cell, 14.15 Å³ per atom, 10.50 g/cm³", "Neighbours: Ho has 6 N at 2.42 Å and 12 Ho at 3.42 Å [HoN₆ octahedron]. N has 6 Ho at 2.42 Å.", "Formation energy: −2.006 eV per atom, from hcp Ho (space group P6_3/mmc, with weak ferromagnetic 5d moments in SCAN) and N₂ molecules.", "Magnetism: no moments survive from a start with parallel spins. Ho's 4f moment is left out, since its 4f electrons are held in the core.", "Band gap (SCAN): 0.35 eV, indirect, from Γ to X. The least direct gap is 0.74 eV, at X."]}, "run_times": {"this_calculation": ["VASP, SCAN single point, 3 runs (2 atoms): from 24 s (6×6×6 k-mesh, spin-polarised, light settings) to 34 s (9×9×9 k-mesh) on 4 vCPUs (AMD EPYC), summing to 92 s.", "The learned potential PET-OMat, finite-difference Hessian to precondition DFT's relaxation (2 atoms): 7 s on 4 vCPUs (AMD EPYC).", "VASP, SCAN relaxation (2 atoms, 7×7×7 k-mesh, 3 steps): 62 s on 4 vCPUs (AMD EPYC).", "VASP, SCAN single point with band energies (2 atoms, 9×9×9 k-mesh, bands at 151 k-points): 1.8 min on 4 vCPUs (AMD EPYC).", "Together these used 18 vCPU-minutes."]}}